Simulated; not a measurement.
{"material": "LiRhAl2", "structure_type": "space group Fm-3m", "space_group": "Fm-3m (225)", "method": "Plane-wave PAW DFT, on a perfect, fully ordered crystal. r²SCAN, PBEsol and RPBE each relaxed it at 0 K within its space group, and searched its primitive cell for a lower electronic or magnetic state. Each keeps its own lattice. The main method is r²SCAN, whose lattice and moments any further method takes, with no such search. Spin–orbit coupling is left out unless it's named. Each film or square line is a flawless single crystal at 295 K, with the bulk's bands, and with walls that are assumed to scatter every electron diffusely. Grain boundaries, liners, surface states and confinement are left out, so the narrowest widths only show that model's limit. It's solved in the relaxation-time approximation, in which each state takes the transport time of the nearest patch of the Fermi surface in the bulk's full Boltzmann solution for scattering by phonons. A mean is over 192 evenly spread orientations, as for long grains in series.", "lab_check": "This model passed its lab check on elemental metals' films. With diffuse faces the main method differed from 16 measured rises in resistivity of thin single-crystal films, of 6 elemental metals and nearly all from one laboratory, by 39% on average (12 too low), where our limit for passing is 50%, and gave about half of the one magnet's. It differed from 12 less certain values by a factor of 1.5 on average. An earlier study of this model missed a stricter limit on more films. Lines are unchecked. No compound has a firm check.", "conventional_cell_by_method": {"r²SCAN": {"a_A": 5.9951}, "PBEsol": {"a_A": 5.9811}, "RPBE": {"a_A": 6.0778}}, "primitive_cell_in_r²SCAN": {"vectors_A": [[0.0, 2.9975, 2.9975], [2.9975, 0.0, 2.9975], [2.9975, 2.9975, 0.0]], "fractional_sites": [["Li", 0.0, 0.0, 0.0], ["Rh", 0.5, 0.5, 0.5], ["Al", 0.25, 0.25, 0.25], ["Al", 0.75, 0.75, 0.75]]}, "largest_difference_from_a_fuller_solution_on_the_Cartesian_axes_at_5_to_20_nm_percent": {"r²SCAN": 0.3, "PBEsol": 0.4, "RPBE": 0.4, "r²SCAN with spin–orbit coupling": 0.3}, "widths_nm": [2, 3, 4, 5, 7, 10, 15, 20, 30, 50], "mean_resistivity_uohm_cm": {"r²SCAN": {"bulk": 8.56, "film": [26.6, 21.2, 18.3, 16.5, 14.3, 12.6, 11.2, 10.5, 9.83, 9.29], "line": [48.8, 35.6, 28.9, 24.9, 20.2, 16.6, 13.8, 12.4, 11.1, 10.0]}, "PBEsol": {"bulk": 8.3, "film": [26.2, 20.8, 18.0, 16.2, 14.0, 12.3, 10.9, 10.2, 9.55, 9.02], "line": [48.2, 35.1, 28.5, 24.5, 19.8, 16.3, 13.5, 12.1, 10.8, 9.73]}, "RPBE": {"bulk": 9.25, "film": [27.9, 22.3, 19.3, 17.4, 15.2, 13.4, 12.0, 11.2, 10.5, 9.98], "line": [50.5, 36.9, 30.1, 25.9, 21.1, 17.5, 14.6, 13.2, 11.8, 10.7]}, "r²SCAN with spin–orbit coupling": {"bulk": 8.7, "film": [26.9, 21.5, 18.6, 16.7, 14.5, 12.8, 11.4, 10.7, 9.98, 9.43], "line": [49.3, 36.0, 29.2, 25.1, 20.4, 16.8, 14.0, 12.6, 11.2, 10.2]}}, "least_and_most_of_the_orientations_tried_in_r²SCAN_uohm_cm": {"film": {"5 nm": [14.6, 17.5], "10 nm": [11.7, 13.2], "20 nm": [10.1, 10.8]}, "line": {"5 nm": [21.7, 26.2], "10 nm": [15.3, 17.4], "20 nm": [11.9, 12.8]}}, "by_top_face_in_r²SCAN_uohm_cm": {"(001), with the current along [110]": {"film": {"5 nm": 17.2, "10 nm": 13.1, "20 nm": 10.8}, "line": {"5 nm": 25.2, "10 nm": 16.7, "20 nm": 12.4}}, "(001), with the current at right angles to [110]": {"film": {"5 nm": 17.2, "10 nm": 13.1, "20 nm": 10.8}, "line": {"5 nm": 25.2, "10 nm": 16.7, "20 nm": 12.4}}, "(110), with the current along [1-10]": {"film": {"5 nm": 14.6, "10 nm": 11.7, "20 nm": 10.1}, "line": {"5 nm": 25.2, "10 nm": 16.7, "20 nm": 12.4}}, "(110), with the current at right angles to [1-10]": {"film": {"5 nm": 16.3, "10 nm": 12.6, "20 nm": 10.6}, "line": {"5 nm": 26.2, "10 nm": 17.4, "20 nm": 12.8}}, "(111), with the current along [10-1]": {"film": {"5 nm": 17.0, "10 nm": 12.7, "20 nm": 10.5}, "line": {"5 nm": 25.5, "10 nm": 16.9, "20 nm": 12.6}}, "(111), with the current at right angles to [10-1]": {"film": {"5 nm": 17.0, "10 nm": 12.7, "20 nm": 10.5}, "line": {"5 nm": 24.8, "10 nm": 16.5, "20 nm": 12.4}}}, "mean_resistivity_of_a_10_nm_line": {"range_across_methods_as_percent_of_their_mean": 6.9, "over_copper's_in_the_same_functional": {"r²SCAN": 2.05, "PBEsol": 2.03, "RPBE": 2.01, "r²SCAN with spin–orbit coupling": 2.07}}, "mean_resistivity_of_a_5_nm_line": {"range_across_methods_as_percent_of_their_mean": 5.7, "over_copper's_in_the_same_functional": {"r²SCAN": 1.71, "PBEsol": 1.71, "RPBE": 1.68, "r²SCAN with spin–orbit coupling": 1.73}}, "run_times": ["r²SCAN relaxation of the crystal, with a search for lower electronic states, in the DFT code (4 atoms): 16 s on 32 vCPUs (AMD EPYC).", "PBEsol relaxation of the crystal, with a search for lower electronic states, in the DFT code (4 atoms): 11 s on 32 vCPUs (AMD EPYC).", "RPBE relaxation of the crystal, with a search for lower electronic states, in the DFT code (4 atoms): 14 s on 32 vCPUs (AMD EPYC).", "r²SCAN phonons and phonon-limited resistivity, in the DFT code (4 atoms): 155 s on 32 vCPUs (AMD EPYC).", "PBEsol phonons and phonon-limited resistivity, in the DFT code (4 atoms): 108 s on 32 vCPUs (AMD EPYC).", "RPBE phonons and phonon-limited resistivity, in the DFT code (4 atoms): 145 s on 32 vCPUs (Intel Xeon).", "r²SCAN with spin–orbit coupling phonons and phonon-limited resistivity, in the DFT code (4 atoms): 1,249 s on 32 vCPUs (Intel Xeon)."]}